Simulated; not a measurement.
{"formula": "MgCd2NpO6", "space_group": "P2_1/c", "property": "magnetic ground state among collinear orders", "method": {"name": "r²SCAN+U (U = 1 eV on Np)", "program": "dft", "known_error": "Our tests don't give its error for the magnetic order of a compound of Np or Pu, and it can choose the wrong order, or give one to a crystal that really has none."}, "notes": ["The moments are spins alone, and a site's is that within a sphere whose radius is about 0.4 of its atom's shortest bond.", "A label such as O1 counts that element's sites, in the structure's order.", "The values with spin–orbit coupling rest on a further run, with no atom moved and the spins started along c. All the others leave it out. A small change in an actinide's spin doesn't show that the coupling matters little.", "The moments on neptunium are the spins alone, without the orbital moment, which opposes the spin and is usually as large or larger. The real moments on neptunium, and their order, may be quite different, or they may vanish.", "With spin–orbit coupling a gap in r²SCAN+U is usually too narrow, so it needn't be nearer the real one than the gap without."], "caution": "Some of these results are doubtful; see the notes after them.", "values": {"magnetic_order": "ferromagnetic", "kind_of_order_is_decided_in_this_method": false, "net_moment_μB_per_formula_unit": 1.0, "magnetisation_T": 0.095, "site_moments_μB": {"Np": 1.05, "O1": -0.05, "O2": -0.05, "O3": -0.05}, "with_spin_orbit": {"sizes_of_spin_moments_μB": {"Np": 0.97}, "net_spin_moment_μB_per_formula_unit": 0.95}, "without_it_on_the_same_k_points": {"sizes_of_spin_moments_μB": {"Np": 1.05}, "net_spin_moment_μB_per_formula_unit": 1.0}, "list_of_orders": [{"order": "parallel spins", "energy_meV_per_magnetic_atom": 0}, {"order": "spins opposed in none of the Np–Np pairs at 5.46 Å, half at 5.60 Å and none at 5.64 Å", "energy_meV_per_magnetic_atom": 0.1}, {"order": "spins opposed in all of the Np–Np pairs at 5.46 Å, half at 5.60 Å and none at 5.64 Å", "energy_meV_per_magnetic_atom": 0.2}, {"order": "spins opposed in none of the Np–Np pairs at 5.46 Å, half at 5.60 Å and all at 5.64 Å", "energy_meV_per_magnetic_atom": 0.2}]}, "structure": {"cell": {"a": 5.463, "b": 5.641, "c": 9.682, "beta": 124.31}, "sites": [["Mg", "2a", 0, 0, 0], ["Cd", "4e", 0.2597, 0.0495, 0.7498], ["Np", "2d", 0.5, 0, 0.5], ["O", "4e", 0.1386, 0.0537, 0.25], ["O", "4e", 0.2497, 0.6918, 0.0579], ["O", "4e", 0.3762, 0.1958, 0.0617]], "relaxed_in": "r²SCAN+U (U = 1 eV on Np)", "starting_structure": "a calculated one from the Alexandria database"}, "ground_state": {"method": "r²SCAN+U", "program": "dft", "energy_above_hull_meV_per_atom": 0}, "notes_on_the_results": {"notes": ["By their coarse meshes of k-points, the list's energies can be several meV off.", "The lowest orders that were compared lie within 1 meV per magnetic atom of each other, so in this method the crystal would order only below about 10 K, if at all, unless other pairs of spins couple more strongly.", "The magnetic order is undecided, since the lowest states are too close to rank with confidence. One of them has opposed spins and no net moment, and the values are for another.", "This is the lowest state found from nine collinear starts. The list's distances and energies, per Np, are from rougher runs with fewer k-points, on the structure relaxed from parallel spins. An order that turns over less often, as with two layers up and two down, or unevenly, as with one spin in four, lies closer to parallel spins, at +0.2 meV per Np with the full k-points, but isn't counted as the best other state. The list leaves out further states, from +0.3 up.", "The electrons with a U may settle in several states, and this is the lowest that a search found in this cell."]}}